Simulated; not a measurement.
{"material": "amorphous Bi₆₂Si₂₅Ti₁₃ oxide", "family": "optical oxide films and glasses", "design": {"base": "Bi", "second": "Si", "second_percent": 25, "third": "Ti", "third_percent": 13, "fourth": null, "fourth_percent": 0}, "nominal_atomic_percent": {"Bi": 23.05, "O": 62.83, "Si": 9.29, "Ti": 4.83}, "method": "One cell of this glass, which learned potentials quenched from the melt and DFT then relaxed. One cell's values scatter about the glass's. Springs kept the hot anions from pairing. So fast a quench leaves more disorder than a real glass has, and the composition may really crystallise or unmix. VASP then calculated the cells in r²SCAN+rVV10 at one k-point, without spin. A cell counts as relaxed if no force is over 0.15 eV/Å. A learned potential proposes how the ions follow a strain or a field, and directions in which it slides are pinned. That can leave one cell's modulus a fifth too high. The moduli are Voigt's averages, an upper bound. Neighbours are counted within 1.32 times the cation's usual distance to its three nearest anions, and their means are over the cations. The mean bond length averages each kind of bond's median. The formation energy is from the elements' crystals and molecules, whose runs had their own cutoff and k-meshes, with no correction. The electrons' responses are plain r²SCAN's. The spectrum is of independent electrons on a finer mesh, with the empty bands raised by HSE06's shift. Tauc's line is fitted where α is 30,000 to 200,000 per cm, and no gap is given where it ends well below the cells' lowest transitions. The index is at 633 nm, from ε∞ in a finite field, with that spectrum's dispersion.", "check_against_measurements": {"summary": "Against measurements on dense films and bulk glasses of oxides and oxynitrides, this method's mean error, and its root-mean-square error in a change, were: density 1% low and 5% (45 cases); Young's modulus 18% low and 21% (29 cases); index 1% high and 3% (34 cases); dielectric constant κ 3% low and 37% (76 cases); Tauc gap 13% low and 23% (31 cases, and 1 with no value). Over amorphous materials of all sorts, they were 1% high and 2% for 50 bond lengths, and 1% high and 13% for 53 coordination numbers. No formation energy or thermal conductivity was compared.", "properties": {"density": {"bar": "met", "least_change_taken_as_resolved": "12%"}, "Young's modulus": {"bar": "missed, with an error in a change of 21% (23% among films), against a bar of 11% and 64% for predicting no change", "least_change_taken_as_resolved": "26%"}, "refractive index": {"bar": "missed, with an error in a change of 4.1% among films, against a bar of 3.5% and 19% for predicting no change", "least_change_taken_as_resolved": "7%"}, "dielectric constant κ": {"bar": "missed, with an error in a change of 37% (45% among films), against a bar of 15% and 90% for predicting no change", "least_change_taken_as_resolved": "57%"}, "Tauc gap": {"bar": "missed, with an error in a change of 23%, against a bar of 9% and 39% for predicting no change", "least_change_taken_as_resolved": "26%"}, "mean bond length": {"bar": "missed, with an error in a change of 2.7% among films, against a bar of 2% and 22% for predicting no change", "least_change_taken_as_resolved": "4%"}, "mean coordination number": {"bar": "missed, with an error in a change of 13% (15% among films), against a bar of 10% and 69% for predicting no change", "least_change_taken_as_resolved": "17%"}}}, "atoms_in_the_cell": {"Bi": 24, "O": 64, "Si": 9, "Ti": 5}, "density_g_per_cm3": 6.73, "youngs_modulus_gpa": 50.853, "mean_coordination": 4.868, "mean_bond_length_angstrom": 2.128, "formation_energy_ev_per_atom": -2.056, "bulk_modulus_gpa": 39.964, "shear_modulus_gpa": 19.742, "failures": [], "structure_from_the_learned_potential": {"cubic_cell_side_angstrom": 11.881, "positions_angstrom": {"Bi": [[11.489, 4.149, 7.577], [11.449, 8.065, 7.018], [5.212, 8.452, 4.173], [11.195, 0.912, 1.644], [1.264, 0.599, 9.476], [6.973, 5.239, 4.57], [5.434, 3.736, 1.371], [3.47, 3.003, 9.641], [3.035, 11.238, 5.31], [0.396, 8.136, 10.422], [7.024, 0.005, 6.483], [10.986, 5.392, 4.271], [4.775, 10.897, 10.224], [7.039, 6.717, 11.326], [0.819, 4.629, 1.238], [5.164, 0.079, 2.508], [1.865, 10.221, 1.299], [9.155, 9.57, 10.262], [3.039, 5.58, 5.174], [10.544, 8.761, 2.041], [11.699, 11.627, 6.125], [9.795, 3.036, 10.558], [1.178, 2.67, 4.654], [8.079, 6.124, 8.177]], "O": [[11.529, 10.638, 1.582], [1.484, 2.652, 8.922], [1.653, 2.816, 2.032], [4.176, 1.159, 4.223], [6.835, 4.548, 6.658], [8.873, 0.629, 2.319], [3.664, 10.554, 3.397], [10.257, 8.664, 11.813], [1.443, 11.815, 7.52], [4.498, 10.443, 0.659], [5.957, 1.901, 6.411], [0.957, 8.61, 2.788], [5.151, 6.328, 4.763], [9.969, 5.576, 2.189], [5.628, 2.97, 11.226], [2.537, 2.898, 11.541], [3.598, 8.024, 0.427], [11.045, 3.117, 3.907], [6.974, 11.808, 4.304], [11.521, 1.932, 6.234], [6.476, 2.104, 8.93], [6.146, 0.346, 10.942], [9.467, 7.632, 6.171], [6.331, 10.354, 8.706], [8.588, 1.825, 6.78], [3.432, 0.837, 9.69], [8.571, 10.089, 5.572], [1.399, 9.706, 5.264], [8.552, 3.941, 8.712], [5.058, 5.831, 0.082], [2.571, 5.657, 0.87], [1.384, 9.793, 11.124], [0.716, 4.582, 5.863], [6.472, 5.94, 9.481], [4.001, 1.588, 1.442], [3.117, 6.441, 10.222], [1.615, 0.546, 0.762], [10.918, 1.432, 11.563], [1.192, 0.371, 4.617], [1.639, 8.174, 8.576], [6.698, 2.075, 1.987], [9.193, 4.824, 11.629], [8.487, 7.692, 9.783], [5.674, 8.394, 2.083], [10.941, 9.247, 9.182], [8.344, 2.673, 4.044], [7.133, 8.373, 7.107], [2.944, 7.746, 4.399], [8.942, 9.881, 2.789], [7.392, 7.827, 4.549], [11.204, 6.243, 7.993], [7.352, 4.924, 1.732], [0.405, 7.322, 5.063], [9.84, 4.09, 6.11], [5.517, 3.786, 3.969], [9.949, 0.454, 4.698], [8.139, 1.953, 11.03], [3.067, 6.101, 7.223], [0.941, 5.218, 3.196], [3.432, 3.362, 5.918], [9.22, 3.065, 1.616], [4.613, 8.386, 8.168], [5.393, 10.157, 6.281], [5.981, 8.691, 11.318]], "Si": [[8.928, 4.672, 1.358], [8.224, 2.113, 2.509], [5.83, 9.281, 7.592], [6.606, 1.858, 10.545], [4.987, 8.876, 0.719], [1.441, 8.369, 4.319], [2.499, 1.897, 0.949], [3.583, 6.456, 11.795], [8.179, 8.521, 5.773]], "Ti": [[8.691, 11.263, 3.883], [9.781, 2.426, 5.272], [3.188, 7.261, 8.541], [4.823, 2.578, 5.152], [7.419, 3.017, 7.583]]}}, "structure_relaxed_by_dft": {"cubic_cell_side_angstrom": 11.724, "positions_angstrom": {"Bi": [[11.35, 3.927, 7.619], [11.505, 7.917, 7.074], [5.231, 8.421, 4.047], [11.008, 0.905, 1.563], [1.235, 0.62, 9.273], [6.995, 5.19, 4.504], [5.18, 3.777, 1.423], [3.449, 3.051, 9.405], [3.004, 11.093, 5.286], [0.544, 7.973, 10.397], [7.015, 11.68, 6.35], [10.91, 5.37, 4.429], [4.721, 10.703, 9.98], [7.026, 6.835, 11.197], [0.758, 4.729, 1.302], [5.068, 0.13, 2.382], [1.788, 10.113, 1.381], [9.198, 9.539, 10.254], [3.141, 5.495, 5.081], [10.274, 8.56, 2.131], [11.473, 11.389, 5.907], [9.557, 3.154, 10.68], [1.181, 2.634, 4.562], [8.065, 5.986, 8.094]], "O": [[11.274, 10.465, 1.679], [1.423, 2.685, 8.604], [1.361, 2.767, 1.887], [4.095, 1.148, 4.135], [6.78, 4.476, 6.763], [8.709, 0.724, 2.152], [3.719, 10.355, 3.379], [10.204, 8.369, 0.009], [1.397, 11.56, 7.335], [4.16, 10.364, 0.603], [5.912, 1.818, 6.348], [0.882, 8.267, 2.738], [5.195, 6.317, 4.801], [9.913, 5.681, 2.193], [5.342, 2.938, 11.087], [2.338, 2.865, 11.238], [3.427, 7.859, 0.429], [10.875, 3.111, 3.841], [6.807, 11.629, 4.133], [11.347, 1.863, 6.138], [6.349, 2.051, 8.875], [6.013, 0.309, 10.902], [9.531, 7.486, 6.071], [6.396, 10.234, 8.503], [8.505, 1.719, 6.697], [3.39, 0.892, 9.402], [8.56, 9.891, 5.291], [1.386, 9.543, 5.123], [8.571, 3.767, 8.692], [5.115, 5.807, 0.145], [2.742, 5.359, 1.0], [1.406, 9.735, 11.026], [0.698, 4.446, 5.881], [6.467, 5.872, 9.425], [3.816, 1.754, 1.473], [3.095, 6.166, 10.144], [1.559, 0.514, 0.686], [10.667, 1.307, 11.272], [1.174, 0.334, 4.452], [1.777, 8.033, 8.525], [6.536, 2.154, 1.922], [8.67, 5.097, 11.586], [8.363, 7.777, 9.594], [5.589, 8.371, 1.913], [10.948, 9.124, 9.141], [8.18, 2.686, 3.96], [7.146, 8.195, 6.886], [3.049, 7.661, 4.25], [8.564, 9.812, 2.436], [7.52, 7.584, 4.335], [11.213, 6.096, 8.075], [7.214, 5.039, 2.107], [0.669, 7.078, 5.155], [9.642, 4.038, 6.036], [5.33, 3.818, 3.979], [9.792, 0.444, 4.495], [7.902, 2.033, 11.054], [3.157, 5.945, 7.169], [1.046, 5.102, 3.295], [3.343, 3.236, 5.917], [9.059, 3.226, 1.541], [4.711, 8.201, 8.126], [5.324, 9.943, 6.157], [5.671, 8.765, 11.004]], "Si": [[8.717, 4.87, 1.482], [8.073, 2.198, 2.406], [5.872, 9.096, 7.451], [6.404, 1.841, 10.501], [4.756, 8.833, 0.632], [1.496, 8.172, 4.237], [2.339, 1.931, 0.841], [3.589, 6.282, 11.702], [8.234, 8.318, 5.585]], "Ti": [[8.496, 11.111, 3.639], [9.646, 2.4, 5.169], [3.301, 7.065, 8.494], [4.752, 2.524, 5.123], [7.353, 2.924, 7.556]]}}, "run_times": ["melt and quench on the learned potential PET-MAD-S 1.6 (with VASP's single points, to correct its pressure), 6 runs (97 to 102 atoms): 7,036 to 9,008 s each on 4 vCPUs (AMD EPYC).", "r²SCAN+rVV10 relaxation in VASP, 6 runs (97 to 102 atoms): 935 to 4,624 s each on 16 vCPUs (AMD EPYC, Intel Xeon).", "r²SCAN response to a field in VASP, 3 runs (97 to 102 atoms): 1,728 to 2,355 s each on 16 vCPUs (AMD EPYC).", "r²SCAN response to a field in VASP (again, by damped steps, as the Born charges had missed their sum rule), 2 runs (97 to 102 atoms): 1,271 to 4,456 s each on 16 vCPUs (AMD EPYC, Intel Xeon).", "r²SCAN+rVV10 force constants in VASP, 3 runs (97 to 102 atoms): 604 to 1,155 s each on 16 vCPUs (AMD EPYC).", "r²SCAN+rVV10 elastic constants in VASP, 5 runs (97 to 102 atoms): 1,164 to 1,697 s each on 16 vCPUs (AMD EPYC, Intel Xeon).", "HSE06 levels in VASP, 4 runs (97 to 102 atoms): 202 to 338 s each on 16 vCPUs (AMD EPYC).", "r²SCAN optical spectrum in VASP, 4 runs (97 to 102 atoms): 740 to 1,178 s each on 16 vCPUs (AMD EPYC, Intel Xeon).", "r²SCAN response to a field in VASP (again, by damped steps, as the Born charges had missed their sum rule), with no result: 2,764 s on 16 vCPUs (Intel Xeon).", "r²SCAN response to a field in VASP, with no result: 8,289 s on 16 vCPUs (AMD EPYC).", "r²SCAN+rVV10 elastic constants in VASP, with no result: 1,752 s on 16 vCPUs (Intel Xeon)."]}